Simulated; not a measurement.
{"material": "amorphous SiO₂/largely crystalline HfO₂ with an oxide layer of 50% Ga and 50% Lu", "family": "dipole layers between amorphous silica and largely crystalline hafnia", "design": {"dopant": "Ga", "codopant": "Lu", "share": 50}, "added_cations_1e14_per_cm2": {"Ga": 3.63, "Lu": 3.63}, "method": "Learned potentials made this structure. NEP89 quenched the two films, and PET-MAD relaxed them, and then, with every mass set to 25 u, melted the middle of the stack at 5000 K, held it at 3200 K for 4.5 ps, cooled it to 1400 K in 9 ps and then to 100 K, and relaxed it. r²SCAN at 500 eV (PAW, Γ point, dipole correction) then relaxed it for up to 12 steps, towards 0.12 eV/Å. Atoms tagged 0 stayed where the potentials put them, and those tagged 2 moved as one body. The undoped stacks' and crystalline oxides' values were calculated beforehand in the DFT code, with the same PAW files. A threshold shift is the vacuum step of a blank, which is the same stack with a layer of HfO₂, less this stack's.", "check_against_measurements": "This method missed its check: for six elements, differences between mean shifts were 0.32 V off, where 0.25 was allowed and predicting no change gives 0.44. That supports a large change's direction, and not its size. The other quantities are unchecked. No measured shift was compared for Ga. No measured shift was compared for Lu.", "limits": "There is no silicon channel, gate metal or fixed charge, and the layer was put at the interface by hand. The potentials have no explicit long-range electrostatics. PET-MAD's energies favour large dipoles more than r²SCAN's do, so it probably exaggerates differences between layers. The slab's free faces can set its gap. The melt's height is fixed by an assumed volume for each oxide, which the added thickness mostly repeats.", "note": "This is one small glass. Its step scatters from glass to glass by 0.6 to 1.2 V, depending on the layer, so only the mean of many is a prediction. A state's shares are as the DFT code divides it among the atoms, and another division would give other shares.", "zero_of_the_shifts": "The blank only adds HfO₂ to HfO₂, which should shift nothing, yet its vacuum step lies 0.26 ± 0.05 V from that of the stack with no layer, for an unknown cause. So the zero of these shifts is unsure by about that much, and those from the blank were mostly more negative than the measured ones.", "threshold_shift_of_all_cells_V": {"mean": 0.022, "standard_error": 0.071, "cells": 127, "mean_from_the_stack_with_no_layer": 0.288}, "r2SCAN": {"vacuum_step_hafnia_less_silica_eV": -1.859, "slab_gap_eV": 4.091, "highest_filled_state_shares": {"Si": 0.02, "O": 0.94, "Hf": 0.01, "Ga": 0.01, "Lu": 0.03}, "lowest_empty_state_shares": {"Si": 0.01, "O": 0.5, "Hf": 0.35, "Ga": 0.08, "Lu": 0.05}, "threshold_shift_V": -0.283, "largest_force_left_eV_per_angstrom": 0.088, "dopants": {"Ga": {"effective_coordination_number": 3.87, "oxygen_bond_angstrom": 1.857, "share_of_its_oxygens_on_Si": 0.62, "share_of_its_oxygens_on_Hf": 0.31}, "Lu": {"effective_coordination_number": 5.14, "oxygen_bond_angstrom": 2.227, "share_of_its_oxygens_on_Si": 0.35, "share_of_its_oxygens_on_Hf": 0.7}}, "Si_O_Si_bridges": 42, "oxygens_on_one_Si": 12, "O_O_bonds": 0}, "structure_from_the_learned_potentials": {"cell_angstrom": [10.5, 10.5, 29.0], "elements": "Si Si O O O Si O Si Si O O Si O O Si O O O O O O Si O O Si Si Si Si O O O Si O O O O Si O Si O O O O O Si O O O Si O O Si O Si O O Si O O O Si O Si O O O O O Si O Si O Hf O Hf O O O O O O O O O Hf Hf Hf Hf O O O O O O O Hf Hf Hf O O O O O Hf Hf O O O O Hf O Hf O O O Hf O Hf Hf O Hf O O Hf O O O O Hf Hf Hf O Hf O O O O O Hf O Hf O O O Ga Ga Lu O O Lu O O O Lu Ga O O O Ga Lu O O O O", "tags": "11010011101110000100101101000010011000100000001101111100010111110011101111111111112121212122211211222122222122221212212212121221212111212111122211111111111111111111", "positions_angstrom": [[1.498, 7.299, 13.563], [5.711, 7.494, 9.573], [6.332, 1.3, 5.268], [4.401, 10.455, 17.655], [5.314, 8.679, 8.475], [4.929, 1.329, 6.121], [5.726, 3.528, 13.731], [7.673, 3.09, 10.357], [0.842, 1.144, 12.853], [9.841, 3.925, 6.995], [6.322, 2.264, 10.0], [5.651, 1.0, 10.796], [2.471, 8.552, 13.257], [1.359, 10.039, 5.514], [8.41, 9.022, 7.462], [3.289, 8.158, 5.694], [5.456, 6.79, 6.491], [6.293, 6.722, 15.577], [3.045, 9.826, 7.707], [9.927, 9.384, 7.033], [4.478, 6.594, 10.089], [8.284, 3.799, 7.456], [4.988, 1.437, 12.164], [9.025, 2.212, 10.617], [10.483, 0.13, 6.159], [9.499, 9.068, 13.16], [7.74, 1.018, 6.042], [6.879, 6.454, 7.185], [4.402, 2.863, 6.201], [0.426, 1.409, 7.03], [0.372, 4.072, 11.371], [3.821, 6.833, 6.474], [3.861, 0.31, 5.431], [3.628, 2.55, 14.798], [1.852, 6.882, 15.117], [8.003, 7.577, 6.857], [0.567, 2.962, 7.421], [3.082, 6.84, 7.952], [0.068, 2.699, 10.546], [7.867, 2.301, 7.028], [8.279, 9.181, 9.054], [9.19, 0.723, 5.288], [6.716, 6.516, 8.805], [3.444, 5.372, 5.847], [4.472, 10.071, 8.48], [1.948, 3.514, 6.846], [7.95, 2.131, 13.762], [2.263, 9.847, 15.684], [2.856, 9.693, 6.077], [10.447, 7.784, 13.457], [7.423, 3.908, 11.731], [3.419, 5.788, 9.148], [6.543, 8.092, 10.803], [7.347, 3.558, 13.327], [8.104, 3.951, 9.048], [0.556, 2.949, 9.039], [3.469, 4.04, 6.797], [0.879, 1.484, 11.275], [7.447, 10.14, 6.824], [0.532, 7.686, 17.895], [5.153, 2.996, 15.152], [0.584, 2.38, 13.796], [1.832, 4.764, 11.584], [1.736, 6.018, 12.625], [3.98, 4.497, 8.302], [5.157, 0.792, 7.655], [2.222, 5.376, 10.122], [6.975, 0.073, 10.997], [2.862, 9.837, 14.19], [7.414, 4.981, 6.76], [7.712, 9.209, 10.596], [8.865, 8.901, 11.686], [7.709, 6.457, 19.587], [2.247, 4.668, 16.374], [7.7, 1.281, 19.631], [4.139, 2.717, 18.14], [2.512, 0.171, 19.522], [7.968, 4.778, 14.163], [6.493, 9.502, 16.222], [10.397, 10.401, 13.223], [6.002, 5.392, 19.723], [9.481, 2.615, 19.84], [2.42, 9.621, 23.724], [5.822, 7.951, 20.008], [2.418, 2.937, 22.198], [2.459, 4.014, 18.431], [5.917, 8.185, 22.204], [9.431, 9.226, 18.568], [4.168, 6.782, 21.718], [5.888, 2.672, 20.075], [9.419, 9.617, 23.729], [7.668, 9.304, 21.911], [2.417, 1.56, 23.671], [9.488, 7.89, 20.096], [2.415, 2.652, 20.087], [4.17, 0.271, 23.296], [0.432, 6.204, 16.411], [9.328, 3.627, 17.98], [2.418, 6.811, 23.674], [0.668, 9.304, 21.908], [0.671, 6.783, 21.717], [9.454, 0.108, 20.023], [0.668, 4.054, 21.906], [5.918, 2.937, 22.198], [7.669, 0.27, 23.297], [2.416, 4.369, 23.725], [7.667, 6.784, 21.718], [4.157, 5.271, 18.106], [4.167, 1.533, 21.714], [7.669, 5.52, 23.297], [0.671, 1.532, 21.713], [9.418, 2.936, 22.198], [9.306, 5.352, 19.731], [5.92, 4.365, 23.727], [7.718, 7.907, 18.151], [4.168, 5.521, 23.299], [7.67, 1.532, 21.714], [6.039, 9.178, 18.327], [0.669, 5.52, 23.296], [9.419, 6.807, 23.671], [0.733, 1.255, 19.538], [4.169, 4.055, 21.91], [2.425, 5.407, 19.911], [9.418, 8.186, 22.202], [5.916, 0.139, 19.739], [4.172, 9.307, 21.907], [9.418, 1.556, 23.667], [0.611, 5.125, 18.188], [2.42, 8.187, 22.201], [4.176, 1.297, 19.57], [0.669, 0.271, 23.294], [7.847, 10.424, 18.071], [4.105, 6.694, 19.599], [9.018, 6.995, 15.895], [5.918, 9.615, 23.732], [4.461, 9.956, 14.307], [9.419, 4.367, 23.725], [0.972, 2.607, 17.962], [5.873, 3.907, 18.354], [7.683, 5.042, 17.626], [0.646, 6.504, 19.673], [5.92, 1.555, 23.666], [7.669, 4.055, 21.908], [5.916, 6.806, 23.673], [3.63, 2.287, 12.933], [7.5, 8.122, 15.508], [0.878, 2.94, 15.731], [5.949, 1.666, 15.726], [9.943, 4.519, 16.078], [4.181, 6.095, 16.175], [8.394, 9.328, 14.361], [2.413, 7.913, 19.935], [5.392, 4.2, 16.214], [8.049, 0.991, 15.443], [4.981, 0.075, 15.895], [4.49, 0.165, 9.982], [2.908, 3.684, 12.075], [9.441, 2.104, 16.525], [7.789, 5.498, 15.785], [2.382, 9.299, 17.823], [4.258, 7.792, 17.766], [2.408, 0.654, 13.207], [0.478, 10.349, 18.002], [7.486, 2.633, 18.143]]}, "structure_after_r2SCAN": {"cell_angstrom": [10.5, 10.5, 29.0], "elements": "Si Si O O O Si O Si Si O O Si O O Si O O O O O O Si O O Si Si Si Si O O O Si O O O O Si O Si O O O O O Si O O O Si O O Si O Si O O Si O O O Si O Si O O O O O Si O Si O Hf O Hf O O O O O O O O O Hf Hf Hf Hf O O O O O O O Hf Hf Hf O O O O O Hf Hf O O O O Hf O Hf O O O Hf O Hf Hf O Hf O O Hf O O O O Hf Hf Hf O Hf O O O O O Hf O Hf O O O Ga Ga Lu O O Lu O O O Lu Ga O O O Ga Lu O O O O", "tags": "11010011101110000100101101000010011000100000001101111100010111110011101111111111112121212122211211222122222122221212212212121221212111212111122211111111111111111111", "positions_angstrom": [[1.563, 7.376, 13.456], [5.711, 7.495, 9.573], [6.332, 1.3, 5.268], [4.425, 10.629, 17.518], [5.314, 8.679, 8.475], [4.929, 1.329, 6.121], [5.697, 3.62, 13.628], [7.671, 3.081, 10.335], [0.89, 1.163, 12.763], [9.841, 3.925, 6.995], [6.334, 2.241, 9.971], [5.667, 0.99, 10.782], [2.506, 8.632, 13.09], [1.359, 10.039, 5.514], [8.41, 9.022, 7.462], [3.289, 8.158, 5.694], [5.456, 6.79, 6.491], [6.331, 6.863, 15.49], [3.045, 9.826, 7.707], [9.927, 9.384, 7.033], [4.48, 6.586, 10.089], [8.284, 3.799, 7.456], [5.021, 1.47, 12.146], [9.023, 2.22, 10.637], [10.483, 0.13, 6.159], [9.545, 9.103, 13.126], [7.74, 1.018, 6.042], [6.879, 6.454, 7.185], [4.402, 2.863, 6.201], [0.426, 1.409, 7.03], [0.359, 4.093, 11.357], [3.821, 6.833, 6.474], [3.861, 0.31, 5.431], [3.626, 2.622, 14.738], [1.982, 6.994, 15.0], [8.003, 7.577, 6.857], [0.567, 2.962, 7.421], [3.082, 6.84, 7.952], [0.059, 2.717, 10.534], [7.867, 2.301, 7.028], [8.279, 9.181, 9.054], [9.19, 0.723, 5.288], [6.716, 6.516, 8.805], [3.444, 5.372, 5.847], [4.472, 10.071, 8.48], [1.948, 3.514, 6.846], [7.932, 2.225, 13.705], [2.31, 9.906, 15.545], [2.856, 9.693, 6.077], [10.496, 7.82, 13.449], [7.395, 3.964, 11.656], [3.424, 5.792, 9.139], [6.544, 8.087, 10.806], [7.325, 3.639, 13.247], [8.104, 3.951, 9.048], [0.556, 2.949, 9.039], [3.469, 4.04, 6.797], [0.915, 1.499, 11.193], [7.447, 10.14, 6.824], [0.599, 7.842, 17.72], [5.151, 3.111, 15.065], [0.588, 2.386, 13.703], [1.815, 4.794, 11.533], [1.737, 6.072, 12.546], [3.98, 4.497, 8.302], [5.157, 0.792, 7.655], [2.193, 5.389, 10.069], [6.986, 0.066, 11.009], [2.913, 9.89, 14.056], [7.414, 4.981, 6.76], [7.713, 9.2, 10.596], [8.877, 8.889, 11.678], [7.765, 6.655, 19.412], [2.309, 4.817, 16.241], [7.749, 1.478, 19.456], [4.186, 2.905, 17.99], [2.563, 0.373, 19.385], [7.953, 4.873, 14.052], [6.504, 9.657, 16.089], [10.492, 10.394, 13.12], [6.061, 5.593, 19.566], [9.539, 2.811, 19.657], [2.476, 9.826, 23.55], [5.889, 8.148, 19.84], [2.474, 3.142, 22.024], [2.511, 4.201, 18.276], [5.974, 8.391, 22.03], [9.484, 9.435, 18.396], [4.224, 6.987, 21.544], [5.949, 2.87, 19.907], [9.476, 9.822, 23.555], [7.724, 9.509, 21.737], [2.474, 1.766, 23.497], [9.535, 8.105, 19.917], [2.463, 2.856, 19.926], [4.226, 0.476, 23.122], [0.486, 6.339, 16.255], [9.382, 3.764, 17.774], [2.475, 7.016, 23.5], [0.725, 9.509, 21.734], [0.728, 6.988, 21.543], [9.493, 0.302, 19.855], [0.724, 4.259, 21.732], [5.975, 3.143, 22.024], [7.726, 0.475, 23.123], [2.472, 4.574, 23.551], [7.723, 6.989, 21.544], [4.212, 5.454, 17.958], [4.224, 1.738, 21.54], [7.725, 5.726, 23.123], [0.727, 1.737, 21.539], [9.475, 3.142, 22.024], [9.362, 5.578, 19.631], [5.976, 4.57, 23.554], [7.766, 8.105, 17.944], [4.224, 5.726, 23.125], [7.726, 1.738, 21.54], [6.07, 9.373, 18.171], [0.726, 5.725, 23.122], [9.475, 7.013, 23.497], [0.79, 1.442, 19.379], [4.225, 4.26, 21.736], [2.464, 5.617, 19.732], [9.475, 8.392, 22.028], [5.977, 0.338, 19.573], [4.228, 9.512, 21.733], [9.475, 1.762, 23.493], [0.618, 5.273, 18.036], [2.476, 8.392, 22.027], [4.226, 1.488, 19.405], [0.726, 0.476, 23.12], [7.905, 10.629, 17.88], [4.163, 6.881, 19.435], [9.065, 7.082, 15.777], [5.974, 9.82, 23.558], [4.51, 9.993, 14.184], [9.476, 4.572, 23.552], [1.05, 2.763, 17.797], [5.929, 4.097, 18.204], [7.75, 5.216, 17.494], [0.674, 6.681, 19.503], [5.976, 1.76, 23.492], [7.726, 4.26, 21.734], [5.972, 7.011, 23.499], [3.656, 2.343, 12.86], [7.558, 8.249, 15.504], [0.975, 3.056, 15.586], [5.958, 1.798, 15.638], [10.028, 4.642, 15.901], [4.217, 6.273, 16.016], [8.487, 9.425, 14.347], [2.48, 8.128, 19.761], [5.42, 4.344, 16.079], [8.073, 1.086, 15.394], [4.985, 0.213, 15.744], [4.493, 0.155, 9.988], [2.909, 3.745, 12.046], [9.514, 2.236, 16.39], [7.812, 5.633, 15.645], [2.436, 9.444, 17.727], [4.32, 7.973, 17.611], [2.467, 0.721, 13.11], [0.545, 10.524, 17.853], [7.523, 2.806, 17.956]]}, "run_times": ["melt and quench of 2 cells with the learned potential PET-MAD, 64 runs (164 atoms): 2,019 to 6,539 s each on 4 vCPUs (AMD EPYC, Intel Xeon).", "r²SCAN relaxation, 128 runs (164 atoms): 152 to 1,283 s each on 16 vCPUs (AMD EPYC, Intel Xeon).", "HSE06 single point, 3 runs (164 atoms): 629 to 732 s each on 16 vCPUs (AMD EPYC)."]}